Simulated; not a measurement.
{"series": "Ions by the loss of Cl from SnEtₙCl2, in the gas", "what_changes": "the number of Et ligands, n", "about": "These values are gathered from the members' own records, and the series may have further members that aren't given here. A pair of members is compared in the methods that have both. The methods disagree on it if two put it in opposite orders, each by more than any stated margin, and it's otherwise too close to tell if one is within that margin. Signs are counted likewise. A percentage is null where the mean size is within the margin. Agreement between methods doesn't show that they're right.", "quantities": [{"quantity": "the threshold at 0 K of dissociative attachment, with the electron on what is lost, in eV", "methods_and_checks": ["A threshold is the least energy that an electron has to bring for the parts at rest, with no barrier or resonance calculated, and a negative one means that the step gives out energy. Single points in PySCF, in a triple-zeta basis with diffuse functions (quadruple zeta for CCSD(T)), on ωB97X-D3(BJ) structures, with a shared spin–orbit shift and, unless the value is vertical, zero-point energy. A member may never have been made. Each ion has the lowest form that any start reached. Other isomers weren't searched for, and may lie lower. Thresholds of attachment aren't checked against measurements."], "members": [{"member": "e⁻ + SnCl2 → SnCl + Cl⁻", "ωB97M-V": 0.33, "PBE0-D3(BJ)": 0.4, "r²SCAN-D4": 0.4, "B2GP-PLYP-D3(BJ)": 0.4, "CCSD(T)": 0.37}, {"member": "e⁻ + SnEtCl2 → SnEtCl + Cl⁻", "ωB97M-V": -0.96, "PBE0-D3(BJ)": -0.81, "r²SCAN-D4": -0.73, "B2GP-PLYP-D3(BJ)": -0.95, "CCSD(T)": -0.97}, {"member": "e⁻ + SnEt2Cl2 → SnEt2Cl + Cl⁻", "ωB97M-V": 0.5, "PBE0-D3(BJ)": 0.5, "r²SCAN-D4": 0.43, "B2GP-PLYP-D3(BJ)": 0.53, "CCSD(T)": 0.56}], "agreement": {"margin": 0.05, "all methods": {"on_each_member's_sign": {"agree": 3, "disagree": 0}, "on_each_pair's_order": {"agree": 2, "disagree": 0, "too_close_to_tell": 1}}, "PBE0-D3(BJ) against ωB97M-V": {"on_each_member's_sign": {"agree": 3, "disagree": 0}, "on_each_pair's_order": {"agree": 3, "disagree": 0}, "mean_difference": 0.0733, "mean_absolute_difference_as_percent_of_the_mean_size": 12.3, "mean_absolute_difference_in_changes_between_members_as_percent_of_their_mean_size": 10.3}, "r²SCAN-D4 against ωB97M-V": {"on_each_member's_sign": {"agree": 3, "disagree": 0}, "on_each_pair's_order": {"agree": 2, "disagree": 0, "too_close_to_tell": 1}, "mean_difference": 0.0767, "mean_absolute_difference_as_percent_of_the_mean_size": 20.7, "mean_absolute_difference_in_changes_between_members_as_percent_of_their_mean_size": 20.5}, "B2GP-PLYP-D3(BJ) against ωB97M-V": {"on_each_member's_sign": {"agree": 3, "disagree": 0}, "on_each_pair's_order": {"agree": 3, "disagree": 0}, "mean_difference": 0.0367, "mean_absolute_difference_as_percent_of_the_mean_size": 6.1, "mean_absolute_difference_in_changes_between_members_as_percent_of_their_mean_size": 4.1}, "CCSD(T) against ωB97M-V": {"on_each_member's_sign": {"agree": 3, "disagree": 0}, "on_each_pair's_order": {"agree": 3, "disagree": 0}, "mean_difference": 0.03, "mean_absolute_difference_as_percent_of_the_mean_size": 6.1, "mean_absolute_difference_in_changes_between_members_as_percent_of_their_mean_size": 4.8}}}, {"quantity": "the threshold at 0 K of dissociative ionisation, in eV", "methods_and_checks": ["A threshold is the least energy that an electron has to bring for the parts at rest, with no barrier or resonance calculated, and a negative one means that the step gives out energy. Single points in PySCF, in a triple-zeta basis with diffuse functions (quadruple zeta for CCSD(T)), on ωB97X-D3(BJ) structures, with a shared spin–orbit shift and, unless the value is vertical, zero-point energy. A member may never have been made. Each ion has the lowest form that any start reached. Other isomers weren't searched for, and may lie lower. The check that follows covers only the members that are marked as within it. On 16 measured thresholds of dissociative ionisation (of halomethanes, three hydrides and three carbonyls), ωB97M-V is off by a mean of 0.25 eV (2.1%), which passes the limit of 3% that was set beforehand, as do its trends."], "members": [{"member": "e⁻ + SnCl2 → SnCl⁺ + Cl + 2 e⁻", "ωB97M-V": 11.07, "PBE0-D3(BJ)": 11.11, "r²SCAN-D4": 11.21, "B2GP-PLYP-D3(BJ)": 11.03, "CCSD(T)": 11.06}, {"member": "e⁻ + SnEtCl2 → SnEtCl⁺ + Cl + 2 e⁻", "ωB97M-V": 10.75, "PBE0-D3(BJ)": 10.69, "r²SCAN-D4": 10.73, "B2GP-PLYP-D3(BJ)": 10.64, "CCSD(T)": 10.75}, {"member": "e⁻ + SnEt2Cl2 → SnEt2Cl⁺ + Cl + 2 e⁻", "ωB97M-V": 10.84, "PBE0-D3(BJ)": 10.74, "r²SCAN-D4": 10.8, "B2GP-PLYP-D3(BJ)": 10.76, "CCSD(T)": 10.86}], "agreement": {"margin": 0.05, "all methods": {"on_each_member's_sign": {"agree": 3, "disagree": 0}, "on_each_pair's_order": {"agree": 2, "disagree": 0, "too_close_to_tell": 1}}, "PBE0-D3(BJ) against ωB97M-V": {"on_each_member's_sign": {"agree": 3, "disagree": 0}, "on_each_pair's_order": {"agree": 2, "disagree": 0, "too_close_to_tell": 1}, "mean_difference": -0.04, "mean_absolute_difference_as_percent_of_the_mean_size": 0.6, "mean_absolute_difference_in_changes_between_members_as_percent_of_their_mean_size": 43.7}, "r²SCAN-D4 against ωB97M-V": {"on_each_member's_sign": {"agree": 3, "disagree": 0}, "on_each_pair's_order": {"agree": 3, "disagree": 0}, "mean_difference": 0.0267, "mean_absolute_difference_as_percent_of_the_mean_size": 0.6, "mean_absolute_difference_in_changes_between_members_as_percent_of_their_mean_size": 56.2}, "B2GP-PLYP-D3(BJ) against ωB97M-V": {"on_each_member's_sign": {"agree": 3, "disagree": 0}, "on_each_pair's_order": {"agree": 3, "disagree": 0}, "mean_difference": -0.0767, "mean_absolute_difference_as_percent_of_the_mean_size": 0.7, "mean_absolute_difference_in_changes_between_members_as_percent_of_their_mean_size": 21.9}, "CCSD(T) against ωB97M-V": {"on_each_member's_sign": {"agree": 3, "disagree": 0}, "on_each_pair's_order": {"agree": 3, "disagree": 0}, "mean_difference": 0.00333, "mean_absolute_difference_as_percent_of_the_mean_size": 0.1, "mean_absolute_difference_in_changes_between_members_as_percent_of_their_mean_size": 9.4}}}, {"quantity": "the threshold at 0 K of dissociative attachment, with the electron on what remains, in eV", "methods_and_checks": ["A threshold is the least energy that an electron has to bring for the parts at rest, with no barrier or resonance calculated, and a negative one means that the step gives out energy. Single points in PySCF, in a triple-zeta basis with diffuse functions (quadruple zeta for CCSD(T)), on ωB97X-D3(BJ) structures, with a shared spin–orbit shift and, unless the value is vertical, zero-point energy. A member may never have been made. Each ion has the lowest form that any start reached. Other isomers weren't searched for, and may lie lower. Thresholds of attachment aren't checked against measurements."], "members": [{"member": "e⁻ + SnCl2 → SnCl⁻ + Cl", "ωB97M-V": 2.61, "PBE0-D3(BJ)": 2.54, "r²SCAN-D4": 2.52, "B2GP-PLYP-D3(BJ)": 2.6, "CCSD(T)": 2.53}, {"member": "e⁻ + SnEtCl2 → SnEtCl⁻ + Cl", "ωB97M-V": 1.39, "PBE0-D3(BJ)": 1.44, "r²SCAN-D4": 1.49, "B2GP-PLYP-D3(BJ)": 1.35, "CCSD(T)": 1.3}, {"member": "e⁻ + SnEt2Cl2 → SnEt2Cl⁻ + Cl", "ωB97M-V": 1.78, "PBE0-D3(BJ)": 1.84, "r²SCAN-D4": 1.81, "B2GP-PLYP-D3(BJ)": 1.75, "CCSD(T)": 1.73}], "agreement": {"margin": 0.05, "all methods": {"on_each_member's_sign": {"agree": 3, "disagree": 0}, "on_each_pair's_order": {"agree": 3, "disagree": 0}}, "PBE0-D3(BJ) against ωB97M-V": {"on_each_member's_sign": {"agree": 3, "disagree": 0}, "on_each_pair's_order": {"agree": 3, "disagree": 0}, "mean_difference": 0.0133, "mean_absolute_difference_as_percent_of_the_mean_size": 3.1, "mean_absolute_difference_in_changes_between_members_as_percent_of_their_mean_size": 10.7}, "r²SCAN-D4 against ωB97M-V": {"on_each_member's_sign": {"agree": 3, "disagree": 0}, "on_each_pair's_order": {"agree": 3, "disagree": 0}, "mean_difference": 0.0133, "mean_absolute_difference_as_percent_of_the_mean_size": 3.8, "mean_absolute_difference_in_changes_between_members_as_percent_of_their_mean_size": 15.6}, "B2GP-PLYP-D3(BJ) against ωB97M-V": {"on_each_member's_sign": {"agree": 3, "disagree": 0}, "on_each_pair's_order": {"agree": 3, "disagree": 0}, "mean_difference": -0.0267, "mean_absolute_difference_as_percent_of_the_mean_size": 1.4, "mean_absolute_difference_in_changes_between_members_as_percent_of_their_mean_size": 2.5}, "CCSD(T) against ωB97M-V": {"on_each_member's_sign": {"agree": 3, "disagree": 0}, "on_each_pair's_order": {"agree": 3, "disagree": 0}, "mean_difference": -0.0733, "mean_absolute_difference_as_percent_of_the_mean_size": 3.8, "mean_absolute_difference_in_changes_between_members_as_percent_of_their_mean_size": 3.3}}}]}